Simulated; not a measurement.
{"formula": "CuNiAuO4", "space_group": "Imma", "property": "plasma frequency and Fermi velocity", "method": {"name": "r²SCAN+U (U = 3 eV on Cu and 2.4 eV on Ni)", "program": "The DFT code and BoltzTraP2 26.3.1", "known_error": "In our tests on 28 metals, its plasma frequencies missed the measured ones by 13% in the median and were mostly too high, most of all in the magnets Fe and FeSn, at 1.7 and 2.6 times the measured."}, "notes": ["BoltzTraP2 interpolated the bands from 571 irreducible k-points. The sums over the Fermi surface are at 300 K, without spin–orbit coupling. The plasma frequency is Drude's, unscreened. All electrons are taken to have one mean free path λ, which isn't calculated. Correlations that make electrons heavier are left out.", "These figures depend on the U, and this method can leave a real Mott insulator metallic.", "These are the figures of the magnetic order that is given, and can change much with that order.", "The remaining notes are on the crystal's structure and ground state.", "r²SCAN+U can choose the wrong magnetic order, or give one to a crystal that really has none."], "caution": "The crystal's structure or ground state is in some doubt; see the notes after the results.", "structure": {"cell": {"a": 5.879, "b": 6.249, "c": 8.559}, "sites": [["Cu", "4e", 0, 0.25, 0.6459], ["Ni", "4c", 0.25, 0.25, 0.25], ["Au", "4a", 0, 0, 0], ["O", "8h", 0, 0.0269, 0.2354], ["O", "8i", 0.2316, 0.25, 0.0018]], "relaxed_in": "r²SCAN+U (U = 3 eV on Cu and 2.4 eV on Ni)", "starting_structure": "a calculated one from the Alexandria database"}, "values": {"plasma_frequency_eV": 1.4, "rms_fermi_velocity_1e5_m_per_s": 1.49, "resistivity_times_mean_free_path_1e-16_ohm_m2": 40.2, "lowest_plasma_frequency_eV": 0.75, "highest_plasma_frequency_eV": 1.8, "resistivity_times_mean_free_path_along_best_axis_1e-16_ohm_m2": 24.9, "resistivity_times_mean_free_path_along_worst_axis_1e-16_ohm_m2": 115, "spin_polarisation_of_current_percent": 58}, "ground_state": {"method": "r²SCAN+U", "program": "dft", "energy_above_hull_meV_per_atom": 151, "magnetic_order": "ferromagnetic", "kind_of_order_is_decided_in_this_method": false}, "notes_on_the_results": {"notes": ["The plasma frequency is 1.80 eV along a, 1.43 along b and 0.75 along c, with a root mean square of 1.40.", "The resistivity times λ is 24.9 × 10⁻¹⁶ Ω m² along a, 38.9 along b and 115 along c, with a harmonic mean of 40.2.", "The mean plasma frequency is 1.24 eV for the majority spin and 0.64 eV for the minority spin, which add in squares. In these sums the two spins have 0.30 and 0.08 states per eV and atom, with root-mean-square velocities of 1.48 and 1.50 × 10⁵ m/s. With one relaxation time, the current's spin polarisation is 58%, in favour of the majority spin.", "The remaining notes are on the crystal's structure and ground state.", "The magnetic order is undecided, since the lowest states are too close to rank with confidence.", "The crystal comes out as a metal with its U, which suits insulators: a U favours moments, and an order of charges or orbitals that would open a gap can be missed."]}, "run_times": {"this_property": ["r²SCAN+U single point with band energies, 6 runs (14 atoms, 576 k-points, spin-polarised): from 36 s (bands at 95 k-points) to 57 s (bands at 320 k-points) on 16 vCPUs (AMD EPYC), summing to 4.5 min.", "BoltzTraP2, band interpolation and Boltzmann transport, 3 runs (14 atoms, 10 bands): from 5 s (95 irreducible k-points) to 8 s (571 irreducible k-points) on 4 vCPUs (AMD EPYC), summing to 18 s.", "Together these used 73 vCPU-minutes."]}}